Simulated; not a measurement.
{"formula": "GaSe", "space_group": "R3m", "property": "dielectric response", "method": {"name": "r²SCAN perturbation theory for the field, and r²SCAN+rVV10 finite displacements for the vibrations, at 0 K", "program": "dft", "known_error": "In our tests against measurements, in r²SCAN, electronic permittivities of main-group and closed-shell compounds were typically 4% too high (65 crystals), and static ones under 20 were 4% off (85, mostly measured at room temperature)."}, "notes": ["In our tests on crystals that have gaps under 1.5 eV and no Pb or Bi, the electronic permittivity was up to 40% off.", "The indices and the reflectance, at normal incidence, hold well below the gap and above the vibrations, and the polarisability is by Clausius and Mossotti's relation. A single permittivity is a mean over directions, and the single index and the reflectance follow from the mean electronic permittivity. The principal indices are listed lowest first, and the birefringence is their spread.", "Tensors have x along a and y in the plane of a and b, and a Born tensor is that of the atom at its site's listed position, with a row for each direction of the field. An element's sites are numbered in the structure's order.", "The listed frequencies are harmonic, at Γ and transverse, with each degenerate set given once. Stability away from Γ wasn't calculated.", "The static permittivity is for a cell that keeps its shape, so it leaves out any part from a piezoelectric strain.", "The remaining notes are on the crystal's structure and ground state.", "The gap in r²SCAN+rVV10 is typically 20 to 30% too narrow, by our tests."], "structure": {"cell": {"a": 3.755, "c": 24.095}, "sites": [["Ga", "3a", 0, 0, 0], ["Ga", "3a", 0, 0, 0.1009], ["Se", "3a", 0, 0, 0.2853], ["Se", "3a", 0, 0, 0.4823]], "relaxed_in": "r²SCAN+rVV10", "starting_structure": "a calculated one from the Materials Project"}, "values": {"static_permittivity": 8.95, "electronic_permittivity": 6.86, "ionic_permittivity": 2.1, "refractive_index": 2.62, "principal_refractive_indices": [2.393, 2.724, 2.724], "birefringence": 0.331, "reflectance_below_the_gap": 0.2, "electronic_polarisability_Å3_per_formula_unit": 7.74, "static_permittivity_tensor": [[10.4, 0, 0], [0, 10.4, 0], [0, 0, 6.1]], "electronic_permittivity_tensor": [[7.42, 0, 0], [0, 7.42, 0], [0, 0, 5.73]], "born_charges_e": [{"site": "Ga1", "mean": 1.79, "tensor": [[2.24, 0, 0], [0, 2.24, 0], [0, 0, 0.89]]}, {"site": "Ga2", "mean": 1.77, "tensor": [[2.22, 0, 0], [0, 2.22, 0], [0, 0, 0.88]]}, {"site": "Se1", "mean": -1.77, "tensor": [[-2.22, 0, 0], [0, -2.22, 0], [0, 0, -0.87]]}, {"site": "Se2", "mean": -1.79, "tensor": [[-2.24, 0, 0], [0, -2.24, 0], [0, 0, -0.91]]}], "infrared_active_frequencies_cm-1": [59, 135, 209, 213, 239, 309], "permittivity_that_each_adds": [0.0, 0.0, 0.02, 1.95, 0.12, 0.0], "other_optical_frequencies_cm-1": [], "highest_polar_longitudinal_frequency_cm-1": 309}, "measured": ["Measured on GaSe (phase not stated): electronic permittivity 7.443 (high frequency).", "Measured on GaSe (phase not stated): electronic permittivity 7 (single crystal, optical dielectric constant).", "Measured: highest zone-centre phonon 307.4 cm⁻¹ (γ, single crystal, 298 K, A1 mode, Raman scattering).", "Measured on GaSe (phase not stated): refractive index 3 (at 514 nm, coarsely rounded value).", "Measured on GaSe (phase not stated): refractive index 2.6 (mid-infrared).", "Measured on GaSe (phase not stated): size of the birefringence 0.373 (single crystal, negative (ne < no)).", "Measured on GaSe (hexagonal, P-6m2): size of the birefringence 0.34 (approximate).", "Measured on GaSe (P-6m2): size of the birefringence 0.34.", "Measured on GaSe (ε, P-6m2): static permittivity 9.54 (in the basal plane, infrared reflectivity).", "Measured on GaSe (phase not stated): static permittivity 10.6 (in the basal plane).", "Measured on GaSe (phase not stated): static permittivity 6.2 (along c)."], "ground_state": {"method": "r²SCAN+rVV10", "program": "dft", "energy_above_hull_meV_per_atom": 0, "magnetic_order": "none"}, "notes_on_the_results": {"notes": ["Of the 2.10 that the ions add to the mean permittivity, 1.95 comes from the vibration at 213 cm⁻¹ (kinetic energy 53% Ga and 47% Se). The polar vibrations' mean frequency, weighted by what each adds and taken over inverse squares, is 214 cm⁻¹.", "The lowest optical vibration's kinetic energy is 52% Se and 48% Ga, and the highest one's 85% Ga and 15% Se."]}, "run_times": {"this_property": ["r²SCAN+rVV10 finite-difference Γ-point phonons with their ground state (4 atoms, 256 k-points): 54 s on 16 vCPUs (AMD EPYC).", "r²SCAN DFPT permittivity and Born charges with their ground state (4 atoms, 256 k-points, 1,176-point k-mesh for the field's response in a reduced basis): 5.2 min on 4 vCPUs (AMD EPYC).", "Together these used 35 vCPU-minutes."]}}